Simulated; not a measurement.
{"formula": "BaNd2PtO5", "space_group": "P4/mbm", "property": "dielectric response", "method": {"name": "r²SCAN perturbation theory, at 0 K", "program": "our DFT code", "known_error": "In our tests against measurements, in r²SCAN, electronic permittivities over 5, in transition metals' compounds, were typically 16% too high (12 crystals), and static ones from 20 to 40 were 16% off (20, mostly measured at room temperature); in oxides with 4f in the core, three electronic ones were within 7% and four static ones under 30 were 1 to 22% off."}, "notes": ["The indices and the reflectance, at normal incidence, hold well below the gap and above the vibrations, and the polarisability is by Clausius and Mossotti's relation. A single permittivity is a mean over directions, and the single index and the reflectance follow from the mean electronic permittivity. The principal indices are listed lowest first, and the birefringence is their spread.", "Tensors have x along a and y in the plane of a and b, and a Born tensor is that of the atom at its site's listed position, with a row for each direction of the field. An element's sites are numbered in the structure's order.", "The listed frequencies are harmonic, at Γ and transverse, with each degenerate set given once. Stability away from Γ wasn't calculated.", "The values leave out spin–orbit coupling.", "The remaining notes are on the crystal's structure and ground state.", "Nd is calculated as trivalent, with its 4f electrons held in the core, so their moment and levels are left out. Its PAW file is pslibrary's, regenerated with an added f projector that was set by agreement with VASP.", "The gap in r²SCAN is usually too narrow, but the 4f levels that are left out, above all Pr's and Tb's, can really lie inside a wide gap, and make the real one narrower still.", "With spin–orbit coupling a gap in r²SCAN is usually too narrow, so it needn't be nearer the real one than the gap without.", "The ground state's values with spin–orbit coupling are our DFT code's without it, plus the changes that VASP finds in r²SCAN, since our DFT code can't add it with our PAW files that hold 4f electrons in the core."], "caution": "The crystal's structure or ground state is in some doubt; see the notes after the results.", "values": {"static_permittivity": 24.0, "electronic_permittivity": 5.22, "ionic_permittivity": 18.8, "refractive_index": 2.28, "principal_refractive_indices": [2.257, 2.257, 2.336], "birefringence": 0.079, "reflectance_below_the_gap": 0.153, "electronic_polarisability_Å3_per_formula_unit": 19.0, "static_permittivity_tensor": [[23.3, 0, 0], [0, 23.3, 0], [0, 0, 25.5]], "electronic_permittivity_tensor": [[5.09, 0, 0], [0, 5.09, 0], [0, 0, 5.46]], "born_charges_e": [{"site": "Ba", "mean": 2.89, "tensor": [[3.0, -0.07, 0], [0.07, 3.0, 0], [0, 0, 2.66]]}, {"site": "Nd", "mean": 4.34, "tensor": [[4.34, 0.55, 0], [0.55, 4.34, 0], [0, 0, 4.33]]}, {"site": "Pt", "mean": 0.8, "tensor": [[0.01, -1.36, 0], [-1.36, 0.01, 0], [0, 0, 2.37]]}, {"site": "O1", "mean": -2.73, "tensor": [[-3.01, 0.35, 0], [-0.35, -3.01, 0], [0, 0, -2.17]]}, {"site": "O2", "mean": -2.41, "tensor": [[-2.17, -0.45, 0.51], [-0.45, -2.17, 0.51], [0.7, 0.7, -2.88]]}], "infrared_active_frequencies_cm-1": [78, 82, 87, 104, 138, 175, 178, 227, 255, 319, 323, 349, 417, 587, 643], "permittivity_that_each_adds": [4.4, 0.91, 1.55, 2.32, 2.16, 0.06, 0.27, 3.66, 0.89, 0.49, 0.64, 0.59, 0.01, 0.55, 0.33], "other_optical_frequencies_cm-1": [78, 84, 111, 120, 134, 136, 161, 168, 177, 217, 233, 237, 251, 277, 345, 346, 357, 370, 576, 655, 706, 717], "highest_polar_longitudinal_frequency_cm-1": 693}, "structure": {"cell": {"a": 6.781, "c": 5.937}, "sites": [["Ba", "2a", 0, 0, 0], ["Nd", "4h", 0.1732, 0.6732, 0.5], ["Pt", "2d", 0, 0.5, 0], ["O", "2b", 0, 0, 0.5], ["O", "8k", 0.3603, 0.8603, 0.2525]], "relaxed_in": "r²SCAN", "starting_structure": "a measured one from the Crystallography Open Database"}, "ground_state": {"method": "r²SCAN", "program": "our DFT code", "energy_above_hull_meV_per_atom": 0, "magnetic_order_without_4f_moments": "none"}, "notes_on_the_results": {"notes": ["Of the 18.8 that the ions add to the mean permittivity, 4.40 comes from the vibration at 78 cm⁻¹ (kinetic energy 74% Ba and 16% Pt), 3.66 from that at 227 cm⁻¹ (83% O) and 2.32 from that at 104 cm⁻¹ (66% Pt, 19% Nd and 11% Ba). The polar vibrations' mean frequency, weighted by what each adds and taken over inverse squares, is 112 cm⁻¹.", "The lowest optical vibration's kinetic energy is 99% Ba, and the highest one's 99% O.", "The structure's symmetry forbids piezoelectricity.", "The remaining notes are on the crystal's structure and ground state.", "The crystal's relaxation began in space group P-4b2 with 18 atoms in the primitive cell, and ended within 0.03 Å of the higher symmetry of space group P4/mbm.", "The ground state's band edges weren't searched for again with spin–orbit coupling, so its gap with that may be too wide."]}, "run_times": {"this_property": ["Our DFT code, r²SCAN DFPT Γ-point phonons, permittivity and Born charges with their ground state (18 atoms, 36 k-points, 128-point k-mesh for the field's response in a reduced basis): 12 min on 16 vCPUs (Intel Xeon)."]}}